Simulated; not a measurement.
{"formula": "Ba2MgGe2O7", "space_group": "P-42_1m", "property": "surface energy and band edges", "of": {"face": "(1 0 0)", "termination": "half a plane of MgO, with O at 0.66 Å beneath it as cut"}, "method": {"name": "r²SCAN on a slab", "program": "dft"}, "notes": ["The cut leaves half of one plane on each side, and a face that ends in a whole plane can have very different values.", "The cut breaks 10.7 Ba–O (2.75 to 3.01 Å), 4.3 Mg–O (1.97 Å) and 2.1 Ge–O (1.80 Å) bonds per nm², for the two new faces together.", "The slab is bare and stoichiometric. A learned potential (PET-OMat) chose its cut and starting positions, from which r²SCAN relaxed it.", "The remaining notes are on the crystal's structure and ground state.", "The gap in r²SCAN is typically 20 to 30% too narrow, by our tests."], "caution": "Some of these results are doubtful; see the notes after them.", "structure": {"cell": {"a": 8.388, "c": 5.562}, "sites": [["Ba", "4e", 0.1651, 0.6651, 0.4911], ["Mg", "2a", 0, 0, 0], ["Ge", "4e", 0.3589, 0.8589, 0.0421], ["O", "2c", 0, 0.5, 0.8394], ["O", "4e", 0.3612, 0.8612, 0.7315], ["O", "8f", 0.0792, 0.1829, 0.8142]], "relaxed_in": "r²SCAN", "starting_structure": "a calculated one from the Materials Project", "slab": {"atoms": 96, "thickness_A": 16.8, "surface_cell": {"a": 8.39, "b": 11.12, "gamma": 90.0}}}, "values": {"surface_energy_J_per_m2": null, "ionisation_energy_eV": null, "electron_affinity_eV": null}, "ground_state": {"method": "r²SCAN", "program": "dft", "energy_above_hull_meV_per_atom": 0, "magnetic_order": "none"}, "notes_on_the_results": {"notes": ["More than 3.5 Å below the face, neighbouring atoms move 0.7 Å against each other as the slab relaxes, so it may no longer be a piece of this crystal. So its figures are unreliable, and none is given as a value."], "on_the_method": {"known_error": "None applies, since it gives no value."}}, "run_times": {"this_property": ["The learned potential PET-OMat, first guess at the structure, which DFT may not use (24 atoms): 8 s on 4 vCPUs (Intel Xeon).", "The learned potential PET-OMat, screening and relaxations of candidate slabs, 3 runs (at most 128 atoms): from 2.1 min (1 face) to 16 min (13 faces) on 16 vCPUs (AMD EPYC), summing to 23 min.", "r²SCAN relaxation in a fixed cell, 7 runs (cell with vacuum): from 21 s (48 atoms, 4 k-points, 5 steps) to 2.2 min (96 atoms, 4 k-points, 12 steps) on 16 vCPUs (AMD EPYC), summing to 7.9 min.", "r²SCAN single point, 8 runs (cell with vacuum): from 20 s (48 atoms, 6 k-points) to 90 s (96 atoms, 6 k-points) on 16 vCPUs (AMD EPYC), summing to 6.4 min.", "r²SCAN single point, 6 runs: from 26 s (24 atoms, 36 k-points) to 57 s (48 atoms, 9 k-points, cell with vacuum) on 4 vCPUs (AMD EPYC), summing to 4.3 min.", "r²SCAN single point with band energies, 3 runs (cell with vacuum): from 42 s (72 atoms, 9 k-points, bands at 10 k-points) to 3.7 min (120 atoms, 6 k-points, bands at 14 k-points) on 16 vCPUs (AMD EPYC), summing to 6.3 min.", "r²SCAN single point with band energies (24 atoms, 16 k-points, bands at 1 k-point): 17 s on 4 vCPUs (AMD EPYC).", "HSE06 single point with band energies (24 atoms, 16 k-points, bands at 1 k-point): 38 s on 16 vCPUs (AMD EPYC).", "HSE06 single point (72 atoms, 4 k-points, cell with vacuum): 35 min on 32 vCPUs (AMD EPYC).", "HSE06 single point, 2 runs (48 atoms, cell with vacuum): 14 min (6 k-points) and 15 min (4 k-points) on 16 vCPUs (AMD EPYC).", "Together these used 39 vCPU-hours.", "These runs were for 4 cuts of its faces together."]}}